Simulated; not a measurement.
{"formula": "V4Mo2Cr3", "space_group": "P-3m1", "property": "relaxed structure and formation energy", "method": {"name": "r²SCAN", "program": "dft", "known_error": "On magnetic metals in our tests, it missed measured formation enthalpies by 0.08 eV per atom and volumes by 2% on average. Its competing phases and elements may have used any of our builds. Put on one zero, their energies agreed within 0.13 meV per atom in nine of ten, but about one magnetic run in fifty ended in another state."}, "notes": ["A learned potential took the relaxation's first steps, and DFT finished it. No distortion of lower symmetry was looked for, except any that an order of spins or orbitals brings, so the crystal may be unstable against one.", "The hull is built from a list of measured and predicted phases of these elements, in the same method. Most of those were relaxed by a learned potential and then loosely by DFT, which in a few left the potential's cell as it was.", "In our tests the cohesive energies of 22 transition metals missed by 0.4 eV per atom on average, and a compound carries its elements' errors in proportion.", "The states at the Fermi level are averaged over about 0.1 eV.", "A label such as V1 counts that element's sites, in the structure's order.", "The formation energy is relative to bcc V, bcc Mo and antiferromagnetic bcc Cr.", "Our list of phases has no other structure of this formula, so none was compared.", "r²SCAN puts the magnetic metals Cr, Fe and Co too low in energy beside many of their compounds, so one that has been made can seem unstable, most of all where that element is among its competing phases. In our tests, the formation energies of CoSb, Co₂P, Zr₂Co, HfCo₂, FeGe, FeSi and Cr₃Si lay about 0.1 to 0.2 eV per atom above measured ones, but those of Pt's alloys with Cr or Fe (CrPt₃, FePt, FePt₃ and Fe₃Pt) lay about as far below.", "r²SCAN can give a metal moments that are too large, or that the real one lacks, and can choose the wrong order."], "values": {"formation_energy_eV_per_atom": -0.005, "energy_above_hull_meV_per_atom": 65, "cohesive_energy_eV_per_atom": 4.49, "band_gap_eV": 0.0, "states_at_fermi_level_per_eV_per_atom": 0.75, "unenhanced_sommerfeld_coefficient_mJ_per_K2_per_mol_of_atoms": 1.78, "density_g_per_cm3": 7.56, "volume_Å3_per_atom": 13.46, "magnetic_order": "ferrimagnetic", "kind_of_order_is_decided_in_this_method": true, "net_moment_μB_per_formula_unit": 0.47, "dimensions_of_bonding": 3, "is_polar": false, "nearest_neighbours_Å": {"Cr–Cr": 2.55, "V–Cr": 2.57, "V–Mo": 2.57}, "neighbours": {"V1": "3 Mo at 2.57 Å, 7 Cr (3 at 2.60, 1 at 2.64 and 3 at 2.98 Å) and 4 V (1 at 2.67 and 3 at 3.00 Å)", "V2": "4 Cr (3 at 2.57 and 1 at 2.70 Å), 4 Mo (3 at 2.58 and 1 at 2.64 Å) and 6 V (3 at 2.98 and 3 at 3.00 Å)", "Mo": "7 V (3 at 2.57, 3 at 2.58 and 1 at 2.64 Å) and 7 Cr (1 at 2.60, 3 at 3.00 and 3 at 3.02 Å)", "Cr1": "8 V (6 at 2.57 and 2 at 2.64 Å) and 6 Mo at 3.00 Å", "Cr2": "3 Cr at 2.55 Å, 7 V (3 at 2.60, 1 at 2.70 and 3 at 2.98 Å) and 4 Mo (1 at 2.60 and 3 at 3.02 Å)"}, "lowest_mixture_of_other_formulas": [{"formula": "V3Mo2", "space_group": "R-3m", "share_of_atoms": 0.533, "formation_energy_eV_per_atom": -0.121, "structure_is_by_analogy": true}, {"formula": "Cr", "share_of_atoms": 0.333}, {"formula": "V14Mo", "space_group": "P-1", "share_of_atoms": 0.133, "formation_energy_eV_per_atom": -0.04, "structure_is_from": "our own calculations"}], "energy_above_that_mixture_meV_per_atom": 65}, "structure": {"cell": {"a": 4.196, "c": 7.944}, "sites": [["V", "2c", 0, 0, 0.3321], ["V", "2d", "1/3", "2/3", 0.1096], ["Mo", "2d", "1/3", "2/3", 0.777], ["Cr", "1a", 0, 0, 0], ["Cr", "2d", "1/3", "2/3", 0.4491]], "relaxed_in": "r²SCAN", "before_relaxation": {"source": "a calculated one from the Alexandria database", "space_group": "P-3m1", "cell": {"a": 4.205, "c": 7.819}, "sites": [["V", "2c", 0, 0, 0.3349], ["V", "2d", "1/3", "2/3", 0.11], ["Mo", "2d", "1/3", "2/3", 0.7732], ["Cr", "1a", 0, 0, 0], ["Cr", "2d", "1/3", "2/3", 0.4509]]}}, "run_times": {"relaxation_and_ground_state": ["The learned potential PET-OMat, first guess at the structure, which DFT may not use (9 atoms): 11 s on 4 vCPUs (AMD EPYC).", "r²SCAN single point, 6 runs (9 atoms, spin-polarised): from 40 s (500 k-points, light settings) to 57 s (288 k-points, light settings) on 4 vCPUs (AMD EPYC), summing to 4.7 min.", "r²SCAN single point, 2 runs (18 atoms, 288 k-points, spin-polarised, light settings): 96 to 98 s each on 16 vCPUs (AMD EPYC).", "r²SCAN relaxation, 5 runs (spin-polarised): from 19 s (9 atoms, 375 k-points, 7 steps) to 37 s (18 atoms, 588 k-points, 4 steps) on 16 vCPUs (AMD EPYC), summing to 2.2 min.", "r²SCAN single point, 29 runs (9 atoms, light settings): from 8 s (375 k-points) to 29 s (375 k-points, spin-polarised) on 4 vCPUs (AMD EPYC), summing to 9.2 min.", "r²SCAN single point, 18 runs (spin-polarised): from 8 s (18 atoms, 144 k-points, light settings) to 58 s (18 atoms, 250 k-points, light settings) on 16 vCPUs, summing to 6.3 min.", "r²SCAN single point with band energies (9 atoms, 1,176 k-points, bands at 202 k-points, spin-polarised): 35 s on 16 vCPUs (AMD EPYC).", "Together these used 4.2 vCPU-hours."]}}